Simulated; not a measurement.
{"title": "Selective deposition: binding and first reactions of SiH₃(NiPr₂) [(diisopropylamino)silane] on bare Cu(111)", "notation": "A star marks what is bound to the surface. NiPr₂ is diisopropylamido.", "series": [{"series": "Selective deposition: SiH₃(NiPr₂) [(diisopropylamino)silane] on each surface", "what_changes": "the surface"}, {"series": "Selective deposition: each precursor on bare Cu(111)", "what_changes": "the precursor"}], "method": {"slab": "The slab was cut from the bulk crystal, with 4 atomic layers. The lowest 2 are held at the bulk's places. For this record DFT relaxed all but the 32 held atoms of the slab's 64 (Cu₆₄), in a periodic cell of 10.07 by 10.07 Å at 120° (0.88 nm²) that is 27.5 Å high.", "dft": "Plane-wave PAW DFT, with a cutoff of 510 eV (around which the plane waves fade out), a 4×4 mesh of k-points shifted from Γ by 0.5 and 0.5 of a step, Gaussian smearing of 0.2 eV and a dipole correction. Each gas is one molecule in a box, at the same cutoff. Structures were converged on r²SCAN+rVV10's own forces, to 0.03 eV/Å unless a doubt says otherwise, by our optimiser, in which a learned potential only chooses the next point. Each energy is then a single point with a search for lower electronic states, magnetic ones included. The values in optB88-vdW, rev-vdW-DF2 and RPBE are such single points on r²SCAN+rVV10's structures, and not those methods' own minima or saddles. RPBE has no dispersion term, so can put a state that dispersion binds, as it does a large adsorbed molecule, far too high.", "search_for_poses": "Poses of the whole molecule were proposed by the learned potential PET-MAD-S 1.6.0 and another learned potential, from 240 starts and by brief heating. DFT relaxed 6 of the lowest. The bound state is the lowest that stayed whole, of those and of the reactions' own starts, and a lower one may exist.", "search_for_reactions": "The sorts of reaction were chosen by rule, from the molecule's groups and the face's sites. Each was searched with the potential PET-MAD (PET-MAD-S 1.6, learned from r²SCAN without spin), with D3(BJ) added, from many docked starts at a few sites of each kind and from the lowest poses, by climbing from half-made bonds and by driving them. DFT followed the likeliest paths of the likeliest sorts, going by their tops and by how firmly their products are held. A product is its own path's, and a lower one may lie at another site. A saddle has a negative curvature in DFT, and was followed down on both sides. No barrier was searched for between the gas, the bound state and a path's own start. A lower path, or another reaction altogether, may exist.", "warnings": "The optimiser's points go through the program's interface for dynamics, which can warn of a trajectory's energy whenever the search jumps to an unrelated structure. A real change of electronic state at a given structure shows against its single point, and is then listed as a doubt.", "states": "All of these are r²SCAN+rVV10's, unless a key names another method. An atom's number is its place in the cell, and a bonded neighbour is any atom within about 1.3 times the sum of the covalent radii, which at a saddle can be a mere contact. Energies count from the surface before the step, with any arriving gas far away. An imaginary wavenumber is from DFT's curvature along a direction that the optimiser's model gave, so its size is a lower limit. Where a molecule has no bound empty level, its LUMO is a state of its box. A d band's centre is taken from 10 eV below the Fermi level to 5 eV above. The dipole is the whole cell's, and is positive where its positive end is on top. Positions are those of the molecule and the atoms that hold it, with the vacuum along +z."}, "known_errors": ["This method's transition states missed our check against measurements: r²SCAN+rVV10 put 18 of 19, mostly of small molecules on silicon and metals, lower against the gas than experiments do, and was off by 0.38 eV on average (76% of their mean size, or 3.7 decades in a rate at 250 °C), and rev-vdW-DF2 by 0.30 eV (59%). A second check judged r²SCAN+rVV10's mean errors by pass marks that we fixed beforehand. Its measurements are mostly of small molecules, and its desorptions mostly of weakly bound ones, near 200 K. The 55 free-energy barriers to desorption from metals were 22% off, mostly too high, which passes, but is no better than guessing one value for all (rev-vdW-DF2 was 30% off, mostly too low, and misses). Without Au and Ag r²SCAN+rVV10's error is 32%, which would miss. The 31 on bare oxides and graphite were 18% off, which passes (rev-vdW-DF2 was 29% off, and misses). The 20 prefactors of desorption were 1.5 decades off, mostly too high, which only just passes, but is no better than guessing one value for all. The 16 free-energy barriers to a first reaction on metals were 26% off, mostly too low, which misses (rev-vdW-DF2 was 26% off, mostly too low, and misses). The 14 free-energy barriers to a layer's decomposition on metals were 51% off, mostly too high, which misses, and is no better than guessing one value for all (rev-vdW-DF2 was 50% off, and misses). The worst was four times too high, in a perfect layer that left its fragments no free site, and 3 more layers gave no value. The 10 chances that a precursor reacts at a collision were 4.2 decades off, too high in 8, which misses, and is no better than guessing one value for all (rev-vdW-DF2 was 4.0 decades off, too high in 8, and misses). About half of those references are our estimates from the dose that saturates a face, whereas the calculation is for its best site. The 12 chances that H₂ or CH₄ reacts at a collision with a metal were 1.6 decades off, too high in 12, which passes (rev-vdW-DF2 was 1.0 decades off, too high in 10, and passes). The 43 full layers' densities were 27% off, which misses. On metals the outcome was right for 42 of 43 molecules that react on heating, and 18 of 27 that leave whole, which misses. Another 5 of its slowest cases hadn't ended. No rate was checked for a precursor of Mo, Ru or Hf, on a native oxide, or for any precursor on a layer.", "In r²SCAN+rVV10, 39 bound states moved by 0.02 eV on average (1% of the binding), and by 0.2 eV at most. The tops of 34 fastest reactions moved by 0.11 eV (11% of the barrier): four were lower by 0.1 to 0.5 eV, and three were higher, the worst by 0.8 and 1.2 eV. Once a slower reaction's top fell by 0.5 eV, which made it the fastest. Both searches share their potentials and their rules for sites, so they can miss the same path.", "Outside the rates, energies are electronic ones, extrapolated to no smearing, with no zero-point, thermal or entropy terms and no spin–orbit coupling. They hold for this slab and coverage, and the slab's size wasn't varied for this case.", "The face is one ideal slab, without steps, defects or impurities other than any that its description names, and it carries one such molecule in each cell.", "These are calculated steps on ideal slabs, and no forecast of whether or where a film grows, even where the methods agree. A rule that we built on such steps called 22 of 50 published cases of selective deposition rightly (44%), where always saying “no selectivity” gets 25."], "binding": {"value": {"quantity": "adsorption energy, which is negative where it binds. With its sign turned it's the barrier to desorption, if none lies in the way of adsorption", "eV": {"r²SCAN+rVV10": -1.24, "optB88-vdW": -0.71, "rev-vdW-DF2": -0.74, "RPBE": 0.82}, "agreement": "The slab's 3 methods with dispersion agree on the sign, and span 0.53 eV, or 43% of r²SCAN+rVV10's value. RPBE, without dispersion, has the opposite sign to r²SCAN+rVV10."}, "relaxed_poses_above_the_lowest_in_r²SCAN+rVV10_eV": "0.00, 0.01, 0.02, 0.02, 0.09, 0.09. These are the relaxations' own energies, before any search for a lower magnetic state.", "held_by": "2 bonds between its Si and the face's Cu and 2 bonds between its H and the face's Cu", "shortest_distances_Å": {"its Si to the face's Cu": 2.34, "its H to the face's Cu": 1.61}, "its_most_stretched_bond": "Si–H, by 13%", "states": {"the surface alone": {"bonded_neighbours_Å": {"Cu55": "9 Cu at 2.50 to 2.52", "Cu56": "9 Cu at 2.50 to 2.52"}, "bader_charges_e": {"Cu55": -0.03, "Cu56": -0.03}, "work_function_eV": 4.93, "d_band_centres_from_the_fermi_level_eV": {"Cu55": -2.64, "Cu56": -2.64}, "dipole_e_Å": 0.0}, "the free molecule": {"bonded_neighbours_Å": {"Si65": "H67 1.48, H68 1.48, H66 1.49, N72 1.72"}, "bader_charges_e": {"Si65": 2.9}, "homo_lumo_gap_eV": {"r²SCAN+rVV10": 4.97}}, "the bound molecule": {"bonded_neighbours_Å": {"Cu55": "H67 1.63, Si65 2.37, 9 Cu at 2.51 to 2.57", "Cu56": "H68 1.61, Si65 2.34, 9 Cu at 2.51 to 2.57", "Si65": "H66 1.49, H67 1.66, H68 1.68, N72 1.74, Cu56 2.34, Cu55 2.37"}, "bader_charges_e": {"Cu55": 0.01, "Cu56": -0.01, "Si65": 2.48, "sum over the atoms from the gas": -0.08}, "work_function_eV": 3.76, "dipole_e_Å": 0.57}}, "vibrations": {"method": "r²SCAN+rVV10, harmonic, with imaginary wavenumbers written as negative", "moving_atoms": "C6H17NSi", "zero_point_energy_less_the_reactants_eV": -0.06, "wavenumbers_per_cm": [3101, 3092, 3089, 3086, 3081, 3080, 3060, 3052, 3028, 3013, 3008, 2976, 2971, 2902, 2143, 1493, 1487, 1487, 1485, 1474, 1469, 1467, 1458, 1454, 1413, 1402, 1397, 1385, 1374, 1370, 1367, 1336, 1318, 1210, 1204, 1176, 1153, 1141, 1130, 1125, 1101, 1004, 963, 938, 934, 917, 909, 876, 851, 772, 750, 625, 591, 543, 489, 468, 463, 386, 343, 330, 285, 280, 261, 253, 240, 229, 208, 136, 119, 99, 81, 63, 44, 36, 28]}, "positions_Å": "Cu55 5.04 1.44 12.21; Cu56 3.74 3.66 12.19; Si65 4.44 2.63 14.18; H66 3.39 2.00 15.03; H67 5.25 1.23 13.81; H68 3.52 3.97 13.75; C69 6.87 5.65 15.43; C70 5.53 4.92 15.32; C71 4.65 5.19 16.53; N72 5.69 3.48 15.04; C73 6.55 2.75 16.01; C74 5.82 1.64 16.76; C75 7.82 2.23 15.35; H76 7.41 5.42 16.35; H77 7.52 5.41 14.58; H78 6.69 6.73 15.41; H79 5.02 5.34 14.44; H80 5.09 4.78 17.44; H81 3.66 4.75 16.39; H82 4.52 6.27 16.68; H83 6.85 3.49 16.76; H84 5.54 0.82 16.09; H85 4.92 2.01 17.24; H86 6.48 1.22 17.53; H87 8.36 3.03 14.84; H88 8.49 1.78 16.10; H89 7.59 1.45 14.62"}, "reactions": [{"sort": "scission of its Si–H bond", "equation": "SiH₃(NiPr₂) → SiH₂(NiPr₂)* + H*", "reacting_bonds": {"where_the_path's_search_began": "with the molecule's Si brought to a Cu atom bonded to nine Cu, and its H to a Cu atom bonded to nine Cu", "bonds_to_break": ["Si65–H66"], "pairs_that_the_search_drew_together": ["Si65–Cu60", "H66–Cu59"]}, "outcome": "No barrier was found along this path. DFT followed it downhill to the reacted state. It starts 0.36 eV below the reactants apart, with the gas's nearest atom 3.0 Å from one of the surface's. The product has a lower form, which a learned potential found and DFT relaxed, and the way to it wasn't calculated. The reaction energy is that form's.", "values": [{"quantity": "reaction energy with all the products on the surface, from the reactants apart", "eV": {"r²SCAN+rVV10": -1.7, "optB88-vdW": -1.14, "rev-vdW-DF2": -1.19, "RPBE": 0.14}, "agreement": "The slab's 3 methods with dispersion agree on the sign, and span 0.56 eV, or 33% of r²SCAN+rVV10's value. RPBE, without dispersion, has the opposite sign to r²SCAN+rVV10."}], "states": [{"state": "the path's start", "is": "no minimum, but the point from which DFT's free relaxation began, as the potential's search placed it", "energy_eV": -0.36, "lengths_Å": {"Si65–H66": 1.51, "Si65–Cu60": 3.99, "H66–Cu59": 3.05}}, {"state": "the path's end", "is": "a minimum", "energy_eV": -1.5, "lengths_Å": {"Si65–H66": 2.82, "Si65–Cu60": 2.32, "H66–Cu59": 1.75}, "bonded_neighbours_Å": {"Cu59": "H66 1.75, Si65 2.33, 9 Cu at 2.52 to 2.60", "Cu60": "H67 1.82, Si65 2.32, 9 Cu at 2.48 to 2.65", "Si65": "H67 1.56, H68 1.60, N72 1.71, Cu60 2.32, Cu59 2.33, Cu55 2.37", "H66": "Cu58 1.68, Cu54 1.73, Cu59 1.75"}, "bader_charges_e": {"Cu59": -0.01, "Cu60": 0.03, "Si65": 2.09, "H66": -0.29, "sum over the atoms from the gas": -0.19}, "work_function_eV": 3.72, "dipole_e_Å": 0.6, "other_bonds_since_the_reactants": "Cu54–H66, Cu55–Si65, Cu55–H68, Cu58–H66, Cu59–Si65 and Cu60–H67 formed"}, {"state": "the settled product", "bonded_neighbours_Å": {"Cu59": "H66 1.73, 9 Cu at 2.49 to 2.55", "Cu60": "9 Cu at 2.49 to 2.60, Si65 2.56", "Si65": "H67 1.49, H68 1.63, N72 1.72, Cu56 2.35, Cu55 2.35, Cu60 2.56", "H66": "Cu58 1.72, Cu59 1.73, Cu54 1.74"}, "bader_charges_e": {"Cu59": 0.08, "Cu60": 0.0, "Si65": 2.08, "H66": -0.3}, "work_function_eV": 3.85, "dipole_e_Å": 0.53}], "positions_Å": {"the settled product": "Cu54 6.29 -0.72 12.18; Cu55 5.03 1.48 12.16; Cu56 3.72 3.66 12.23; Cu58 8.80 -0.72 12.19; Cu59 7.56 1.44 12.19; Cu60 6.32 3.62 12.15; Si65 4.87 2.81 14.09; H66 7.56 -0.02 13.14; H67 5.98 3.65 14.63; H68 3.70 3.92 13.89; C69 2.05 1.65 16.34; C70 3.08 1.11 15.35; C71 3.26 -0.40 15.46; N72 4.34 1.85 15.42; C73 5.14 1.69 16.65; C74 6.52 1.11 16.36; C75 5.23 3.00 17.44; H76 2.36 1.48 17.37; H77 1.90 2.72 16.19; H78 1.09 1.14 16.19; H79 2.67 1.30 14.34; H80 3.61 -0.69 16.46; H81 3.99 -0.75 14.73; H82 2.31 -0.91 15.28; H83 4.60 0.97 17.27; H84 7.11 1.79 15.74; H85 6.43 0.16 15.82; H86 7.07 0.94 17.29; H87 4.24 3.40 17.65; H88 5.74 2.82 18.40; H89 5.80 3.75 16.89"}}, {"sort": "scission of one of its C–H bonds", "equation": "SiH₃(NiPr₂) → C₆H₁₆NSi* + H*, by C–H scission", "reacting_bonds": {"where_the_path's_search_began": "at a C bonded to two C, one H and one N, with the molecule's H brought to a Cu atom bonded to nine Cu, and its C to a Cu atom bonded to nine Cu", "bonds_to_break": ["C70–H79"], "pairs_that_the_search_drew_together": ["H79–Cu52", "C70–Cu53"]}, "outcome": "One saddle was found on the path.", "values": [{"quantity": "barrier, from the bound molecule to the highest saddle", "eV": {"r²SCAN+rVV10": 1.08, "optB88-vdW": 1.14, "rev-vdW-DF2": 1.07, "RPBE": 1.28}, "agreement": "The slab's 3 methods with dispersion span 0.07 eV, or 6% of r²SCAN+rVV10's value."}, {"quantity": "energy of the highest saddle, from the reactants apart", "eV": {"r²SCAN+rVV10": -0.15, "optB88-vdW": 0.43, "rev-vdW-DF2": 0.34, "RPBE": 2.09}, "agreement": "The slab's 3 methods with dispersion disagree on the sign, and span 0.58 eV, or 387% of r²SCAN+rVV10's value. RPBE, without dispersion, has the opposite sign to r²SCAN+rVV10."}, {"quantity": "reaction energy with all the products on the surface, from the reactants apart", "eV": {"r²SCAN+rVV10": -0.37, "optB88-vdW": 0.24, "rev-vdW-DF2": 0.14, "RPBE": 1.73}, "agreement": "The slab's 3 methods with dispersion disagree on the sign, and span 0.61 eV, or 165% of r²SCAN+rVV10's value. RPBE, without dispersion, has the opposite sign to r²SCAN+rVV10."}], "states": [{"state": "the saddle", "is": "a saddle", "energy_eV": -0.15, "lengths_Å": {"C70–H79": 1.87, "H79–Cu52": 1.87, "C70–Cu53": 3.19}, "imaginary_wavenumber_per_cm": 508, "bonded_neighbours_Å": {"Cu52": "9 Cu at 2.48 to 2.57", "Cu53": "H79 1.79, 9 Cu at 2.46 to 2.59", "C70": "N72 1.36, C71 1.50, C69 1.50", "H79": "Cu53 1.79"}, "bader_charges_e": {"Cu52": 0.07, "Cu53": 0.06, "C70": 0.53, "H79": -0.27, "sum over the atoms from the gas": -0.09}, "work_function_eV": 3.11, "dipole_e_Å": 0.89, "other_bonds_since_the_reactants": "Cu49–Si65, Cu49–H66, Cu54–Si65 and Cu54–H67 formed"}, {"state": "the path's end", "is": "a minimum", "energy_eV": -0.37, "lengths_Å": {"C70–H79": 2.85, "H79–Cu52": 1.76, "C70–Cu53": 3.77}, "bonded_neighbours_Å": {"Cu52": "H79 1.76, 9 Cu at 2.50 to 2.57", "Cu53": "H79 1.73, 9 Cu at 2.49 to 2.59", "C70": "N72 1.31, C69 1.48, C71 1.50", "H79": "Cu56 1.71, Cu53 1.73, Cu52 1.76"}, "bader_charges_e": {"Cu52": 0.05, "Cu53": 0.06, "C70": 0.68, "H79": -0.33, "sum over the atoms from the gas": -0.02}, "work_function_eV": 2.55, "dipole_e_Å": 1.17, "other_bonds_since_the_reactants": "Cu49–Si65, Cu49–H66, Cu50–Si65, Cu53–H79, Cu54–Si65, Cu54–H67 and Cu56–H79 formed"}]}], "other_sorts_that_were_searched": [{"sort": "scission of its Si–NiPr₂ bond", "equation": "SiH₃(NiPr₂) → SiH₃* + NiPr₂*", "outcome": "The potential ranked it behind those above, so DFT didn't follow it."}], "rates": {"about": "Rates are by transition-state theory, from each named method's energies on r²SCAN+rVV10's structures, with a value for each temperature. The spread is the range of the methods' logarithms. rev-vdW-DF2 and optB88-vdW are close kin, so their agreement shows little. Gases are ideal, with their translation, rigid rotation, symmetry number and spin. Calculated vibrations are r²SCAN+rVV10's harmonic ones, of the whole molecule and of the surface's light atoms that it engages. A small imaginary one counts as real, and any under 50 cm⁻¹ is raised to that. Estimated vibrations come from a rule of ours, which turns a gas's rigid motions into soft vibrations and is fitted to calculated ones, so their prefactors are only typical ones. On 919 calculated states, most of them outside that fit, it misses the free energy's thermal part by 12% on average (about 13-fold in a rate at 280 °C), and by far more with bulky ligands, so it's shifted to match a like calculated state where there is one. Every site is taken to cover 0.2 nm², to match the calculated one, to ignore its neighbours and to trap each molecule that strikes it while it's empty. Desorption follows from that by detailed balance. “At once” marks a constant over kT/h, about 10¹³ s⁻¹, where this theory fails and no spread is given. A reaction's rate is how fast an unreacted site is converted for good, if that were its only reaction. A product can fall back until its by-product leaves, or until a further step uses it up, which is assumed to take a second. Only the time that a site spends unreacted is counted, so a rate can exceed that step's. A reaction with no barrier, whose product lies below the bound molecule, is taken straight from the gas, with no wait as that molecule, so its rate is an upper limit. An H atom that splits off an arriving molecule on a metal is assumed not to return. The rate includes the wait for a molecule, so it can't exceed the collisions, and methods that all reach that limit may still differ on the barrier. Tunnelling, other conformers and a weakly bound molecule's free gliding are left out, so the spread isn't the whole error. These are single steps on an ideal face, and not rates of growth.", "celsius": [150, 250, 350, 450], "gas_pressure_Pa": 10, "log10_collisions_with_a_site_per_second": [4.3, 4.3, 4.3, 4.2], "the_whole_molecule": {"vibrations": "calculated", "entropy_of_adsorption_J_per_mol_K_at_250_C_and_1_bar": -203, "desorption": {"log10_prefactor_per_second_at_250_C": 18.7, "arrhenius_activation_energy_eV_at_250_C": {"r²SCAN+rVV10": 1.23, "rev-vdW-DF2": 0.73, "optB88-vdW": 0.71}, "log10_rate_constant_per_second": {"r²SCAN+rVV10": [4.0, 6.8, 8.7, 10.0], "rev-vdW-DF2": [10.0, 11.7, 12.8, "at once"], "optB88-vdW": [10.2, 11.9, 13.0, "at once"], "spread": [6.2, 5.1, 4.3, null]}}, "log10_share_of_sites_taken_if_it_did_not_react": {"r²SCAN+rVV10": [-0.2, -2.5, -4.4, -5.8], "rev-vdW-DF2": [-5.6, -7.4, -8.5, -9.3], "optB88-vdW": [-5.9, -7.6, -8.7, -9.5], "spread": [5.7, 5.1, 4.3, 3.7]}}, "reactions": [{"equation": "SiH₃(NiPr₂) → SiH₂(NiPr₂)* + H*", "note": "No barrier was found on the path to its product. By r²SCAN+rVV10 at 250 °C its H could return within a second, so its rate holds only if that H is carried off.", "vibrations": "calculated", "log10_chance_that_a_colliding_molecule_reacts_before_it_leaves": {"r²SCAN+rVV10": [0.0, 0.0, 0.0, 0.0], "rev-vdW-DF2": [0.0, 0.0, 0.0, 0.0], "optB88-vdW": [0.0, 0.0, 0.0, 0.0], "spread": [0.0, 0.0, 0.0, 0.0]}, "log10_rate_per_site_per_second_if_it_were_the_only_reaction": {"r²SCAN+rVV10": [4.3, 4.3, 4.3, 4.2], "rev-vdW-DF2": [4.3, 4.3, 4.3, 4.2], "optB88-vdW": [4.3, 4.3, 4.3, 4.2], "spread": [0.0, 0.0, 0.0, 0.0]}}, {"equation": "SiH₃(NiPr₂) → C₆H₁₆NSi* + H*, by C–H scission", "note": "By r²SCAN+rVV10 at 150 °C its H could return within a second, so its rate holds only if that H is carried off.", "vibrations": "calculated and estimated", "over_its_transition_state_from_the_bound_molecule": {"log10_prefactor_per_second_at_250_C": 13.4, "log10_rate_constant_per_second": {"r²SCAN+rVV10": [1.1, 3.4, 5.1, 6.2], "rev-vdW-DF2": [1.2, 3.5, 5.1, 6.3], "optB88-vdW": [0.4, 2.9, 4.6, 5.8], "spread": [0.8, 0.6, 0.5, 0.5]}}, "log10_rate_per_site_per_second_if_it_were_the_only_reaction": {"r²SCAN+rVV10": [0.9, 0.9, 0.6, 0.4], "rev-vdW-DF2": [-4.4, -3.8, -3.4, -3.0], "optB88-vdW": [-5.5, -4.7, -4.1, -3.6], "spread": [6.4, 5.6, 4.7, 4.0]}}]}, "run_times": ["placing of the adsorbate's starts, by geometry alone: 4 s on 4 vCPUs (Intel Xeon).", "relaxations with a learned potential, and not DFT, 2 runs (89 atoms): 2 to 36 s each on one shared H100.", "anneals by molecular dynamics, and relaxations with a learned potential, and not DFT, 3 runs (89 atoms): 35 to 68 s each on one shared H100.", "search for poses with the learned potential PET-MAD-S 1.6.0 and D3 (89 atoms): 1,265 s on 16 vCPUs (AMD EPYC).", "r²SCAN+rVV10 relaxation, with the learned potential PET-MAD choosing the steps, 8 runs (64 to 89 atoms): 88 to 1,697 s each on 16 vCPUs (AMD EPYC, Intel Xeon).", "r²SCAN+rVV10 single point, with a search for lower electronic states, 8 runs (64 to 89 atoms): 512 to 2,412 s each on 16 vCPUs (AMD EPYC, Intel Xeon).", "r²SCAN+rVV10 relaxation of a molecule in the DFT code, with the learned potential PET-MAD choosing the steps (25 atoms): 90 s on 8 vCPUs (Intel Xeon).", "r²SCAN+rVV10 single point of a molecule in the DFT code, with a search for lower electronic states (25 atoms): 66 s on 8 vCPUs (Intel Xeon).", "search for the step's paths with the learned potential PET-MAD and D3(BJ), 3 runs (89 atoms): 1,570 to 2,544 s each on 16 vCPUs (AMD EPYC, Intel Xeon).", "r²SCAN+rVV10 search for saddles and their ends in the DFT code, with the learned potential PET-MAD choosing the steps, 2 runs (89 atoms): 503 to 1,697 s each on 32 vCPUs (AMD EPYC, Intel Xeon).", "rev-vdW-DF2 single point, with a search for lower electronic states, 4 runs (64 to 89 atoms): 217 to 1,255 s each on 16 vCPUs (AMD EPYC, Intel Xeon).", "optB88-vdW single point, with a search for lower electronic states, 4 runs (64 to 89 atoms): 224 to 885 s each on 16 vCPUs (AMD EPYC, Intel Xeon).", "RPBE single point, with a search for lower electronic states, 4 runs (64 to 89 atoms): 202 to 1,092 s each on 16 vCPUs (AMD EPYC, Intel Xeon).", "rev-vdW-DF2 single point of a molecule in the DFT code, with a search for lower electronic states (25 atoms): 94 s on 8 vCPUs (Intel Xeon).", "optB88-vdW single point of a molecule in the DFT code, with a search for lower electronic states (25 atoms): 88 s on 8 vCPUs (Intel Xeon).", "RPBE single point of a molecule in the DFT code, with a search for lower electronic states (25 atoms): 54 s on 8 vCPUs (Intel Xeon).", "rev-vdW-DF2 single points on 3 structures in the DFT code, with a search for lower electronic states (89 atoms): 1,237 s on 16 vCPUs (AMD EPYC).", "optB88-vdW single points on 3 structures in the DFT code, with a search for lower electronic states (89 atoms): 2,203 s on 16 vCPUs (Intel Xeon).", "RPBE single points on 3 structures in the DFT code, with a search for lower electronic states (89 atoms): 1,302 s on 16 vCPUs (Intel Xeon).", "r²SCAN+rVV10 force constants by finite differences in the DFT code, 4 runs (89 atoms): 4,164 to 11,847 s each on 16 vCPUs (AMD EPYC, Intel Xeon).", "r²SCAN+rVV10 force constants by finite differences in the DFT code (25 atoms): 1,204 s on 8 vCPUs (AMD EPYC)."]}